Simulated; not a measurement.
{"formula": "HgCdSnSe4", "space_group": "I-4", "property": "electric field gradients and quadrupole couplings", "method": {"name": "r²SCAN+rVV10", "program": "dft", "known_error": "These runs use's own PAW data, which differ from the ground state's."}, "notes": ["The gradients are for atoms at rest. Vzz is the tensor's principal value of largest size. A coupling is the size of eQVzz/h, for the isotope's tabulated quadrupole moment Q (Stone, IAEA, INDC(NDS)-0833, 2021).", "Spin–orbit coupling is left out, which can move the gradients at and beside Hg and Sn. In our tests it moved some heavy elements' by next to nothing, and Bi's in Bi₂Se₃ by over half.", "We haven't compared a gradient at Hg with measurement, so the known error doesn't cover it.", "The remaining notes are on the crystal's structure and ground state.", "Without spin–orbit coupling, a narrow gap in r²SCAN+rVV10 of a compound of Sb, Te, Hg or Tl can be too wide as well as too narrow.", "With spin–orbit coupling a gap in r²SCAN+rVV10 is usually too narrow, so it needn't be nearer the real one than the gap without."], "structure": {"cell": {"a": 5.83, "c": 11.61}, "sites": [["Hg", "2a", 0, 0, 0], ["Cd", "2c", 0, 0.5, 0.25], ["Sn", "2b", 0, 0, 0.5], ["Se", "8g", 0.2099, 0.2697, 0.637]], "relaxed_in": "r²SCAN+rVV10", "starting_structure": "a calculated one from the Open Quantum Materials Database"}, "values": {"sites": {"Hg": {"Vzz_1e21_V_per_m2": 2.54, "asymmetry": 0.0, "Vzz_axis": "along c", "isotope": "201Hg", "quadrupole_coupling_size_MHz": 23.7, "highest_NQR_line_MHz": 11.9}, "Cd": {"Vzz_1e21_V_per_m2": 2.31, "asymmetry": 0.0}, "Sn": {"Vzz_1e21_V_per_m2": -1.99, "asymmetry": 0.0}, "Se": {"Vzz_1e21_V_per_m2": 22.0, "asymmetry": 0.69}}}, "ground_state": {"method": "r²SCAN+rVV10", "program": "dft", "energy_above_hull_meV_per_atom": 14, "magnetic_order": "none"}, "run_times": {"this_property": ["r²SCAN+rVV10 single point with electric field gradients (7 atoms, 200 k-points): 29 s on 4 vCPUs (Intel Xeon)."]}}